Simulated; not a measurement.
{"property": "hyperfine couplings of a paramagnetic defect, as ESR and ENDOR would see them", "host": "Hf₀.₅Zr₀.₅O₂ in hafnia's polar orthorhombic form, with Hf and Zr in alternate (001) planes", "formula": "HfZrO4", "defect": "Y on a site of Zr next to a vacancy of O", "symbol": "Y_Zr–v_O", "charge": 2, "spin_S": "1/2", "lies_on": "site 1 of O's 4 kinds (1 Hf and 2 Zr at a mean 2.11 Å in the crystal)", "method": "Every coupling is calculated by DFT, and not measured, in the plane-wave PAW program VASP 6.6.1 (a patched build), with the tensors as in Szász, Hornos, Marsman and Gali (Phys. Rev. B 88, 075202). Each is under its method's name: the screened hybrid HSE06; DD-PBE0, an unscreened hybrid with a share of 1/ε∞ = 0.205 of exact exchange (with ε∞ from r²SCAN in our DFT code); the meta-GGA r²SCAN; or the GGA PBEsol. With less exact exchange a trapped carrier tends to spread further. The cell has 144 sites, on r²SCAN's lattice from our DFT code, with the Γ point alone, a cutoff of 400 eV and the PAW files Hf_sv, O, Y_sv and Zr_sv_GW. The starting structure and the spin came from an earlier search over sites, shapes and spins, in r²SCAN and HSE06 in our DFT code. HSE06 relaxed it at that spin, aiming at forces under 0.05 eV/Å. Each method was then made self-consistent at that one structure and spin, from HSE06's orbitals. The contact term includes VASP's perturbative term for the core's polarisation at O, which VASP finds with a GGA's potential in every method. It leaves out the frozen core's polarisation at Hf, Y and Zr. No quadrupole coupling is given for Hf, as the field gradient there depends too much on the PAW file or on spin–orbit coupling. The calculation is scalar-relativistic, with no spin–orbit coupling, and so has no g shift and no orbital term. It has no vibrations either. Nuclear spins, moments and abundances are from EasySpin's table, after Stone (IAEA INDC(NDS)-0658 and 0650).", "lab_check": "For nuclei other than transition-metal guests' own, the method passed its check against 73 measured couplings of 45 centres: HSE06's median error in a coupling's size was 7%, with 65 within 30%. DD-PBE0's was 7%, r²SCAN's 10% and PBEsol's 19%. HSE06's median error in 16 measured quadrupole couplings' sizes was 8%, and 58 of 71 centres had the point group of their source's model. Signs weren't checked, and many of the measured values were read from abstracts or from others' tables. Another 8 measured centres have no finished calculation.", "known_error": "In tests in HSE06 on a few centres, the largest coupling of the atom with the most spin changed by up to 7% in a cell twice as large (5 centres, in SiC, AlN, Si₃N₄ and HfO₂), by up to 3% with a higher cutoff and finer grids (9 centres), and by under 1% when relaxed further (10). In the first two of those tests, weaker couplings changed by up to 11% and 6%. All of those were at the Γ point. For five more centres in smaller cells of InGaZnO₄, In₂O₃ and ZnO, three of them at a mean-value point, the higher cutoff and finer grids changed none by over 4%. In narrower gaps the spin reaches further, and the errors are larger: for Se⁺ in Si, in PBEsol, 512 sites on a mesh changed the nearest Si's coupling by about 20%, and a weaker one by over a factor of two. Each PAW file was tested on a few small radicals or free ions, against all-electron X2C in PySCF in the same functional, with the coupling's operator by our own code. Each isotope below has VASP's error in a for the worst test with s-like spin, and for the worst with pure p or d spin, whose a comes from polarisation alone, where there was such a test. Those errors are percentages of the all-electron HSE06 value, and a positive one lies on the side away from zero. With p or d spin, much of r²SCAN's and PBEsol's difference from HSE06 in a is this error in the core's treatment, so b and the atoms' spins compare the functionals more fairly. The field gradients weren't tested in that way. Quadrupole couplings of B, Zn, Ga, Ge and In may be somewhat off. Searching 61 defects again, with three times the random moves, found a lower state at 7 of their 183 stable charges (4%).", "definitions": "Couplings are for H = S·A·I, with the state's whole spin S, and include the sign of the isotope's magnetic moment. The isotropic part a is the contact term. The axial part b is half of the dipolar principal value of largest size, so an axial tensor has a + 2b along its axis and a − b across it. At g = 2, 28.0 MHz splits a line by 1 mT. Vzz is the electric field gradient's principal value of largest size, and η is |Vxx − Vyy|/|Vzz|. In the methods other than HSE06, b and Vzz are from the principal values whose axes lie nearest to HSE06's. An atom's spin is the net spin, in electrons, of all the space that is nearer to it than to any other atom, so a vacancy's is shared among its neighbours. The parts by angular momentum are those within its PAW sphere, which misses much of a diffuse orbital and can take in some of a neighbour's. Places are in Å from the defect's middle. They and the axes are in the Cartesian frame of the primitive cell below. A small v is a vacancy.", "notes": ["A small a of Zr is rough, and wasn't used in finding the point group. The couplings were calculated with VASP's fine grid doubled. "], "structure_in_HSE06": {"in_words": "One Y lies on a 7-fold site of Zr, with 7 O at 2.18 to 2.79 Å. A 3-fold site of O is empty, 2.11 Å from the Y.", "atoms_as_element_x_y_z_spin": ["Y -0.42 0.88 0.40 0.00", "O 1.14 -2.85 -0.92 0.00", "O 0.99 1.93 1.69 0.00", "O -1.69 2.20 1.67 0.00", "O -2.05 -0.32 -0.53 0.00", "O -1.55 2.24 -0.97 0.00", "O 1.17 1.83 -0.97 0.00", "Hf -0.18 -1.98 -2.39 0.00", "O -1.23 -0.35 2.23 0.57", "Zr 2.40 -1.91 0.44 0.00", "O 1.35 -0.71 1.86 0.03", "O 2.93 -0.20 -0.47 0.00", "O 1.57 -0.84 -2.91 0.00", "O -1.43 -2.90 -0.98 0.00", "O -3.48 -0.80 2.10 0.38"]}, "spin_on_all_atoms_by_element": {"HSE06": {"Hf": -0.03, "O": 1.04, "Y": 0.0, "Zr": -0.01}, "DD-PBE0": {"Hf": -0.02, "O": 1.03, "Y": 0.0, "Zr": -0.01}, "r²SCAN": {"Hf": -0.03, "O": 1.04, "Y": 0.0, "Zr": -0.01}, "PBEsol": {"Hf": -0.02, "O": 1.02, "Y": 0.0, "Zr": -0.01}}, "isotopes": {"⁸⁹Y": {"I": "1/2", "γ/2π_MHz/T": -2.095, "natural_abundance_percent": 100.0, "tests_on_radicals": {"with pure d spin": "none", "with s-like spin": {"all_electron_a_in_HSE06_MHz": -782, "VASP's_error_percent": {"HSE06": 3, "r²SCAN": 4, "PBEsol": 3}}, "VASP's_error_in_b_in_HSE06_percent": 8}}, "¹⁷O": {"I": "5/2", "γ/2π_MHz/T": -5.774, "Q_barn": -0.0256, "natural_abundance_percent": 0.038, "tests_on_radicals": {"with s-like spin": {"all_electron_a_in_HSE06_MHz": -275, "VASP's_error_percent": {"HSE06": 3, "r²SCAN": 15, "PBEsol": 6}}, "with pure p spin": {"all_electron_a_in_HSE06_MHz": -58.8, "VASP's_error_percent": {"HSE06": 5, "r²SCAN": 69, "PBEsol": 19}}, "VASP's_error_in_b_in_HSE06_percent": 2}}, "¹⁷⁷Hf": {"I": "7/2", "γ/2π_MHz/T": 1.728, "Q_barn": 3.37, "natural_abundance_percent": 18.6, "tests_on_radicals": {"with pure d spin": "none", "with s-like spin": {"all_electron_a_in_HSE06_MHz": 511, "VASP's_error_percent": {"HSE06": 10, "r²SCAN": 10, "PBEsol": 12}}, "VASP's_error_in_b_in_HSE06_percent": -7}}, "⁹¹Zr": {"I": "5/2", "γ/2π_MHz/T": -3.975, "Q_barn": -0.176, "natural_abundance_percent": 11.22, "tests_on_radicals": {"with pure d spin": {"all_electron_a_in_HSE06_MHz": 241, "VASP's_error_percent": {"HSE06": 16, "r²SCAN": 58}}, "with s-like spin": {"all_electron_a_in_HSE06_MHz": -255, "VASP's_error_percent": {"HSE06": -12, "r²SCAN": -9, "PBEsol": -10}}, "VASP's_error_in_b_in_HSE06_percent": 0}}}, "about_the_shells": "No symmetry was imposed on the runs. The approximate point group has those of the crystal's operations that keep the nearby atoms within 0.07 Å (0.2 Å in a flexible network, if its bonds match), and the main spins and their couplings within 15%, in HSE06 or on a mesh if one was run. Spins and tensors are averaged over it, since the supercell and its k-point often have less symmetry than the defect. Where they split like nuclei by more than that, the group found is too low. A shell is the nuclei of one element that lie about as far from the defect's middle and whose principal values match within about 5% of the largest, by symmetry or by chance. Its values are their mean, and its place, neighbours and axis are those of one of them. Only the defect's own atoms, those with the most spin and the most strongly coupled are given, and none that lies nearly as close to the defect's image in the next cell. The values are for one frozen structure, whose spin can be gathered on fewer atoms than ESR finds. A real centre that hops or tunnels between like distortions shows their average, and one on another of the host's sites may differ.", "approximate_point_group": "C1", "shells": [{"nucleus": "⁸⁹Y", "count": 1, "role": "the defect's own", "place_Å": "-0.42 0.88 0.40", "from_the_nearest_atom_with_the_most_spin_Å": 2.35, "neighbours": "7 O at 2.18 to 2.79 Å", "spin_on_each_atom": {"HSE06": -0.001, "DD-PBE0": -0.001, "r²SCAN": -0.001, "PBEsol": 0.0}, "spin_in_its_sphere_in_HSE06": {"p": 0.001, "d": -0.002, "f": 0.001}, "isotropic_a_MHz": {"HSE06": 0.85, "DD-PBE0": 0.77, "r²SCAN": 0.99, "PBEsol": 0.89}, "axial_b_MHz": {"HSE06": -0.66, "DD-PBE0": -0.66, "r²SCAN": -0.67, "PBEsol": -0.66}, "principal_values_in_HSE06_MHz": [1.52, 1.5, -0.46], "axis_of_b_in_HSE06": "-0.25 -0.37 0.89"}, {"nucleus": "¹⁷O", "count": 1, "role": "the one with the most spin in HSE06", "place_Å": "-1.23 -0.35 2.23", "neighbours": "2 Hf at 2.11 to 2.14 Å, 1 O at 2.30 Å and 1 Y at 2.35 Å", "spin_on_each_atom": {"HSE06": 0.568, "DD-PBE0": 0.551, "r²SCAN": 0.514, "PBEsol": 0.448}, "spin_in_its_sphere_in_HSE06": {"s": 0.011, "p": 0.479}, "isotropic_a_MHz": {"HSE06": -57.3, "DD-PBE0": -51.9, "r²SCAN": -80.4, "PBEsol": -32.9}, "core's_part_of_a_in_HSE06_MHz": 76.9, "axial_b_MHz": {"HSE06": -89.6, "DD-PBE0": -87.0, "r²SCAN": -81.3, "PBEsol": -68.6}, "principal_values_in_HSE06_MHz": [-237, 33.0, 31.6], "axis_of_b_in_HSE06": "0.87 0.46 0.17", "quadrupole_coupling_eQVzz/h_MHz": {"HSE06": -9.32, "DD-PBE0": -8.98, "r²SCAN": -8.14, "PBEsol": -6.66}, "η_in_HSE06": 0.15}, {"nucleus": "¹⁷O", "count": 1, "place_Å": "-3.48 -0.80 2.10", "from_the_nearest_atom_with_the_most_spin_Å": 2.3, "neighbours": "2 Hf at 2.06 to 2.34 Å, 1 Zr at 2.18 Å and 1 O at 2.30 Å", "spin_on_each_atom": {"HSE06": 0.378, "DD-PBE0": 0.381, "r²SCAN": 0.373, "PBEsol": 0.354}, "spin_in_its_sphere_in_HSE06": {"s": 0.008, "p": 0.326}, "isotropic_a_MHz": {"HSE06": -46.5, "DD-PBE0": -42.5, "r²SCAN": -61.6, "PBEsol": -27.0}, "core's_part_of_a_in_HSE06_MHz": 52.8, "axial_b_MHz": {"HSE06": -61.2, "DD-PBE0": -61.5, "r²SCAN": -60.0, "PBEsol": -54.7}, "principal_values_in_HSE06_MHz": [-169, 15.3, 14.1], "axis_of_b_in_HSE06": "0.98 -0.12 0.14", "quadrupole_coupling_eQVzz/h_MHz": {"HSE06": -6.1, "DD-PBE0": -6.12, "r²SCAN": -5.77, "PBEsol": -5.24}, "η_in_HSE06": 0.3}, {"nucleus": "¹⁷⁷Hf", "count": 1, "place_Å": "-2.77 0.94 2.96", "from_the_nearest_atom_with_the_most_spin_Å": 2.14, "neighbours": "7 O at 2.05 to 2.22 Å", "spin_on_each_atom": {"HSE06": -0.02, "DD-PBE0": -0.019, "r²SCAN": -0.017, "PBEsol": -0.012}, "spin_in_its_sphere_in_HSE06": {"s": -0.001, "p": -0.001, "d": -0.02}, "isotropic_a_MHz": {"HSE06": -22.7, "DD-PBE0": -21.7, "r²SCAN": -21.3, "PBEsol": -17.3}, "axial_b_MHz": {"HSE06": 0.72, "DD-PBE0": 0.67, "r²SCAN": 0.6, "PBEsol": 0.41}, "principal_values_in_HSE06_MHz": [-24.1, -22.8, -21.3]}, {"nucleus": "¹⁷O", "count": 1, "place_Å": "1.35 -0.71 1.86", "from_the_nearest_atom_with_the_most_spin_Å": 2.62, "neighbours": "1 Zr at 2.13 Å, 2 Hf at 2.18 Å and 1 Y at 2.79 Å", "spin_on_each_atom": {"HSE06": 0.032, "DD-PBE0": 0.034, "r²SCAN": 0.042, "PBEsol": 0.05}, "spin_in_its_sphere_in_HSE06": {"s": 0.001, "p": 0.029}, "isotropic_a_MHz": {"HSE06": -8.28, "DD-PBE0": -7.96, "r²SCAN": -10.4, "PBEsol": -6.56}, "core's_part_of_a_in_HSE06_MHz": 4.75, "axial_b_MHz": {"HSE06": -5.82, "DD-PBE0": -6.06, "r²SCAN": -7.29, "PBEsol": -7.92}, "principal_values_in_HSE06_MHz": [-19.9, -2.54, -2.39], "axis_of_b_in_HSE06": "0.92 -0.36 -0.13", "quadrupole_coupling_eQVzz/h_MHz": {"HSE06": -1.52, "DD-PBE0": -1.53, "r²SCAN": -1.59, "PBEsol": -1.49}, "η_in_HSE06": 0.79}, {"nucleus": "¹⁷⁷Hf", "count": 1, "place_Å": "-0.08 -1.99 2.90", "from_the_nearest_atom_with_the_most_spin_Å": 2.11, "neighbours": "7 O at 2.07 to 2.24 Å", "spin_on_each_atom": {"HSE06": -0.007, "DD-PBE0": -0.006, "r²SCAN": -0.007, "PBEsol": -0.005}, "spin_in_its_sphere_in_HSE06": {"p": -0.001, "d": -0.007}, "isotropic_a_MHz": {"HSE06": -15.9, "DD-PBE0": -15.2, "r²SCAN": -16.0, "PBEsol": -12.9}, "axial_b_MHz": {"HSE06": -0.39, "DD-PBE0": -0.35, "r²SCAN": -0.34, "PBEsol": -0.23}, "principal_values_in_HSE06_MHz": [-16.7, -15.5, -15.4], "axis_of_b_in_HSE06": "0.71 -0.62 0.33"}, {"nucleus": "¹⁷O", "count": 1, "place_Å": "-6.20 -0.22 2.15", "from_the_nearest_atom_with_the_most_spin_Å": 4.97, "neighbours": "2 Hf at 2.03 to 2.19 Å and 1 Zr at 2.15 Å", "spin_on_each_atom": {"HSE06": 0.02, "DD-PBE0": 0.023, "r²SCAN": 0.033, "PBEsol": 0.045}, "spin_in_its_sphere_in_HSE06": {"s": 0.001, "p": 0.018}, "isotropic_a_MHz": {"HSE06": -3.51, "DD-PBE0": -3.46, "r²SCAN": -5.82, "PBEsol": -3.21}, "core's_part_of_a_in_HSE06_MHz": 3.04, "axial_b_MHz": {"HSE06": -3.69, "DD-PBE0": -4.04, "r²SCAN": -5.59, "PBEsol": -7.18}, "principal_values_in_HSE06_MHz": [-10.9, 0.22, 0.15], "axis_of_b_in_HSE06": "0.99 0.10 -0.02", "quadrupole_coupling_eQVzz/h_MHz": {"HSE06": 1.68, "DD-PBE0": 1.63, "r²SCAN": 1.48, "PBEsol": 1.36}, "η_in_HSE06": 0.39}, {"nucleus": "⁹¹Zr", "count": 1, "place_Å": "-3.03 -1.89 0.27", "from_the_nearest_atom_with_the_most_spin_Å": 3.07, "neighbours": "7 O at 2.02 to 2.27 Å", "spin_on_each_atom": {"HSE06": -0.007, "DD-PBE0": -0.007, "r²SCAN": -0.007, "PBEsol": -0.005}, "spin_in_its_sphere_in_HSE06": {"s": -0.001, "d": -0.005}, "isotropic_a_MHz": {"HSE06": 3.83, "DD-PBE0": 3.51, "r²SCAN": 3.19, "PBEsol": 2.71}, "axial_b_MHz": {"HSE06": -0.27, "DD-PBE0": -0.3, "r²SCAN": -0.37, "PBEsol": -0.47}, "principal_values_in_HSE06_MHz": [4.23, 3.96, 3.31], "axis_of_b_in_HSE06": "0.20 0.22 0.95", "quadrupole_coupling_eQVzz/h_MHz": {"HSE06": -21.7, "DD-PBE0": -21.7, "r²SCAN": -20.8, "PBEsol": -20.7}, "η_in_HSE06": 0.64}], "agreement_between_methods": {"about": "Each is against HSE06. The overlap is 1 − Σ|s − s′|/Σ(|s| + |s′|) over all atoms, and is 1 where their spins are the same. The counts and the mean are over the shells above that have a principal value of 5 MHz or more in HSE06, and the mean is of the changes' sizes, in the principal value whose axis lies nearest to that of HSE06's largest. DD-PBE0 has nearly HSE06's share of exact exchange in this host, so their agreement is little test.", "DD-PBE0": {"overlap_of_the_atoms'_spins": 0.98, "shells_with_the_same_sign_of_a": "6 of 6", "same_strongest_shell": true, "mean_change_in_the_largest_principal_value_percent": 4}, "r²SCAN": {"overlap_of_the_atoms'_spins": 0.94, "shells_with_the_same_sign_of_a": "6 of 6", "same_strongest_shell": true, "mean_change_in_the_largest_principal_value_percent": 16}, "PBEsol": {"overlap_of_the_atoms'_spins": 0.86, "shells_with_the_same_sign_of_a": "6 of 6", "same_strongest_shell": true, "mean_change_in_the_largest_principal_value_percent": 28}}, "host_crystal": {"space_group": "Pc", "primitive_cell_Å": ["0.0000 5.0511 0.0000", "-0.0077 0.0000 5.0781", "5.2654 0.0000 -0.0080"], "supercell_matrix": [[-2, 1, -1], [1, -2, -1], [-1, -2, 1]], "nearest_image_Å": 12.5}, "run_times": ["a rough start in PBEsol or PBEsol+U, an HSE06 relaxation, and the couplings in HSE06 and then in the three other methods, in VASP (143 atoms): 10,877 s on 16 vCPUs (AMD EPYC)."]}